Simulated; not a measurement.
{"material": "amorphous Zr₅₇Hf₃₃Nb₁₀ oxide", "nominal_atomic_percent": {"Hf": 10.82, "Nb": 3.28, "O": 67.21, "Zr": 18.69}, "how_its_cells_were_made": "The learned potential PET-MAD-S 1.6 cooled 6 melts of about 99 atoms (starting temperature 4200 to 4500 K) at 92 to 99 K/ps, with its pressure corrected to DFT's, to 45% of their starting temperature, and then to 300 K in a few ps. VASP, in r²SCAN+rVV10 without spin, then relaxed each glass's atoms and volume at 0 K. Springs kept the hot anions from pairing. So fast a quench leaves more disorder than a real glass has, and the composition may really crystallise or unmix.", "cell": "Number 6 of 6. One cell's values scatter about the glass's.", "atoms_in_the_cell": {"Hf": 10, "Nb": 4, "O": 66, "Zr": 18}, "structure": {"method": "A learned potential's quench, last relaxed in r²SCAN+rVV10 by our DFT code.", "cubic_cell_side_angstrom": 10.791, "positions_angstrom": {"Hf": [[0.35, 1.85, 2.01], [8.92, 4.19, 0.05], [3.3, 8.8, 5.16], [5.2, 1.82, 5.64], [0.28, 7.66, 4.86], [8.05, 9.33, 9.47], [2.21, 4.87, 5.45], [4.92, 0.81, 10.15], [8.01, 0.73, 4.22], [0.12, 7.2, 10.59]], "Nb": [[4.64, 4.4, 8.35], [2.27, 1.69, 7.46], [9.04, 8.67, 2.34], [10.25, 4.1, 7.6]], "O": [[3.47, 4.25, 9.78], [10.79, 8.82, 3.21], [5.21, 10.09, 0.87], [9.57, 7.06, 1.58], [7.91, 5.08, 1.55], [9.98, 8.5, 6.27], [3.23, 2.7, 6.01], [9.01, 4.33, 4.35], [4.85, 9.8, 9.12], [6.93, 2.52, 4.76], [6.17, 0.86, 7.24], [7.01, 0.42, 9.79], [9.4, 0.75, 2.71], [10.75, 9.13, 0.73], [1.68, 2.68, 3.4], [1.24, 0.2, 8.16], [1.8, 2.39, 0.69], [10.63, 5.26, 0.48], [6.02, 0.2, 4.54], [1.43, 9.52, 5.39], [7.14, 8.76, 7.71], [3.62, 7.22, 9.62], [1.01, 1.22, 5.95], [1.17, 5.88, 9.21], [1.75, 7.35, 1.14], [1.51, 3.16, 8.24], [9.61, 10.29, 8.7], [4.16, 1.89, 3.71], [3.78, 0.15, 5.98], [4.75, 4.66, 1.81], [6.46, 5.71, 4.13], [9.08, 0.59, 5.87], [5.45, 8.47, 5.33], [8.2, 9.45, 4.01], [0.51, 4.07, 6.06], [0.77, 5.74, 3.86], [8.24, 9.64, 0.79], [6.68, 7.73, 10.08], [4.42, 1.7, 1.13], [3.57, 1.36, 8.74], [5.6, 2.74, 9.4], [7.19, 7.75, 2.62], [3.47, 10.07, 3.43], [9.15, 7.59, 9.52], [1.85, 6.86, 6.03], [2.5, 7.76, 3.6], [7.84, 4.76, 9.29], [2.17, 4.72, 1.36], [6.96, 1.13, 2.28], [1.06, 8.47, 9.15], [9.67, 5.78, 7.59], [9.22, 7.0, 4.09], [8.14, 2.43, 10.38], [3.34, 4.85, 3.85], [10.35, 3.53, 9.46], [3.63, 8.55, 7.15], [1.22, 0.25, 2.88], [8.59, 3.24, 7.11], [5.67, 5.83, 8.53], [4.66, 7.27, 1.63], [3.35, 5.19, 7.17], [2.42, 10.13, 0.39], [5.84, 3.47, 6.92], [9.8, 3.33, 1.86], [7.44, 6.29, 6.37], [10.38, 0.94, 0.29]], "Zr": [[6.26, 5.94, 2.15], [10.52, 10.35, 6.73], [1.48, 4.11, 10.28], [5.11, 0.34, 2.61], [7.46, 4.36, 5.44], [3.36, 3.18, 2.11], [8.36, 0.9, 0.87], [7.7, 6.52, 8.39], [9.89, 5.29, 2.84], [7.23, 2.25, 8.46], [3.03, 6.21, 2.3], [7.27, 7.64, 4.76], [1.76, 9.21, 2.09], [2.35, 7.23, 8.16], [4.89, 8.3, 10.62], [0.77, 10.37, 10.06], [5.4, 9.68, 7.17], [2.3, 0.96, 4.43]]}}, "density": {"method": "The volume that VASP's r²SCAN+rVV10 gave after the learned potential's quench.", "known_error": "It was 4% from the measured density (root mean square) in 45 oxide glasses and dense films.", "g_per_cm3": 6.42}, "thermal_conductivity": {"method": "Calculated by the harmonic theory of Allen and Feldman, in r²SCAN+rVV10 without spin, by our plane-wave PAW DFT code. That relaxed the cell's atoms again at its volume, to 0.003 eV/Å, and found its force constants by perturbation theory, at 500 eV and Γ. They were interpolated to 4×4×4 wavevectors, with the long-ranged forces of the Born charges. A mode's diffusivity sums its couplings to the others by the heat flux, and we gave that sum's delta function a Gaussian's standard deviation of 1.1 meV, which is four spacings of the lower half of the modes. The modes have Bose–Einstein statistics, and the structure is frozen at every temperature. Anharmonicity, the long free paths of sound waves, any electrons' heat and a film's interfaces are left out.", "known_error": "It usually reads low, and it failed its check on films. For about 55 bulk oxide glasses at room temperature, it gave a median 0.8 of the measured value, and 0.65 to 1.1 for eight in ten. About a quarter of those were measured as diffusivities, which we multiplied by our own heat capacities. For 19 oxide and nitride films the median was 0.8 too, but that range was 0.5 to 1.6, and it predicted the changes between one laboratory's films no better than assuming none. In–Zn and In–Ga–Zn oxides read 0.45 to 0.75, and no oxide of Hf or Zr could be checked. Other temperatures are nearly unchecked, and the cold values can be much lower still, as Si₃N₄'s was at 100 K.", "at_300_k_w_per_m_k": 0.887, "along_x_y_and_z_at_300_k_w_per_m_k": [0.884, 0.864, 0.914], "by_temperature_w_per_m_k": {"100 K": 0.43, "150 K": 0.606, "200 K": 0.733, "250 K": 0.823, "300 K": 0.887, "400 K": 0.968, "500 K": 1.01, "600 K": 1.04}}, "dielectric_response": {"method": "Perturbation theory in r²SCAN+rVV10 by our DFT code, on a shifted 2×2×2 mesh, with the ions' part from the harmonic modes at Γ. One soft mode can dominate that part in a cell.", "known_error": "These weren't themselves checked against measurements. In 356 oxide cells both constants were a median 2% above those of a method in VASP, whose static constant erred by about 25% against measured oxides. That one was 1.6 to 1.8 times too high for five of nine films with much La or Zr, and only 0.4 to 0.6 of the four highest measured constants, those of Nb₂O₅, SrTa₂O₆, LaLuO₃ and a bismuth borate.", "electronic_dielectric_constant": 4.56, "static_dielectric_constant": 22.8, "mean_born_charges_e": {"Hf": 5.15, "Nb": 5.57, "O": -2.54, "Zr": 5.21}}, "run_times": ["r²SCAN+rVV10 relaxation, perturbation theory with a field and Allen–Feldman sums in our DFT code (98 atoms): 599 s on 16 vCPUs (AMD EPYC)."]}